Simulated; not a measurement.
{"formula": "Bi2O2S", "space_group": "C2/c", "property": "phonon spectrum", "method": {"name": "harmonic phonons by finite displacements in r²SCAN", "program": "Our DFT code for the forces and phonopy 4.13 for the dynamical matrices, with our own scripts for the force constants, their interpolation and the sums", "known_error": "In our tests of r²SCAN, 11 of 136 crystals with a measured structure had an imaginary mode, and in 7 crystals whose lowest mode was at 20i to 73i cm⁻¹, VASP's lay within 9 cm⁻¹ of it. Those tests had phonopy's usual interpolation, and not this one, which hasn't been tested against measurement. It's least sure for the softest sound waves, which it can make too stiff or too soft, above all in layers, chains or molecules."}, "notes": ["The force constants are from frozen waves at 6 distinct wavevectors, on a superlattice that is at least 12 Å across.", "The LO–TO splitting is from Born charges and ε∞ found by perturbation theory in our DFT code with r²SCAN.", "The optical frequencies at Γ are without the shift of the longitudinal modes.", "The zone's boundary is listed only where a wave doubles the cell.", "A negative frequency is an imaginary one.", "Wavevectors q are in the reciprocal axes of the conventional cell.", "The vibrations are calculated without spin–orbit coupling, which can shift them with such heavy atoms.", "The remaining notes are on the crystal's structure and ground state.", "Without spin–orbit coupling, the gap in r²SCAN of a compound of Pb, Bi or Po can be far wider than the real one, as it is in PbTe and Bi₂Te₃.", "With spin–orbit coupling a gap in r²SCAN is usually too narrow, so it needn't be nearer the real one than the gap without."], "caution": "Some of these results are doubtful; see the notes after them.", "values": {"has_imaginary_modes": true, "most_imaginary_frequency_cm-1": -64, "most_imaginary_at": "q = (1/2, 1/2, 0)", "highest_frequency_cm-1": 549, "optical_frequencies_at_gamma_cm-1": [-56, 62, 63, 67, 78, 94, 103, 105, 127, 132, 153, 156, 159, 181, 186, 195, 224, 267, 273, 322, 335, 342, 365, 397, 413, 476, 490], "highest_longitudinal_frequency_at_gamma_cm-1": 549, "frequencies_at_zone_boundary_cm-1": {"q = (1/2, 1/2, 0)": [-64, 26, 38, 49, 55, 60, 71, 77, 79, 102, 110, 143, 146, 146, 167, 175, 175, 187, 213, 235, 274, 284, 309, 323, 354, 375, 420, 421, 467, 510], "q = (1, 0, 0)": [-28, 25, 41, 51, 59, 64, 71, 72, 81, 90, 114, 127, 150, 153, 156, 167, 169, 199, 215, 244, 279, 280, 296, 333, 366, 370, 405, 419, 454, 538], "q = (0, 0, 1/2)": [-13, -13, 40, 40, 53, 53, 72, 72, 86, 86, 100, 100, 146, 146, 177, 177, 190, 190, 228, 228, 290, 290, 320, 320, 369, 369, 421, 421, 484, 484], "q = (1/2, 1/2, 1/2)": [20, 38, 40, 50, 51, 61, 68, 71, 89, 90, 121, 129, 145, 156, 160, 160, 171, 188, 217, 218, 289, 298, 304, 330, 367, 370, 435, 441, 471, 478], "q = (1, 0, 1/2)": [23, 23, 41, 41, 52, 52, 65, 65, 79, 79, 137, 137, 152, 152, 156, 156, 180, 180, 211, 211, 281, 281, 320, 320, 358, 358, 463, 463, 471, 471]}, "dispersion_cm-1": {"(ζ, 0, 0)": {"ζ = 0": [-56, 0, 0, 0, 63, 67, 78, 92, 94, 103, 105, 132, 138, 153, 159, 181, 182, 186, 224, 252, 267, 273, 335, 342, 365, 370, 397, 439, 476, 490], "ζ = 1/2*": [28, 29, 35, 43, 56, 59, 77, 77, 85, 92, 122, 140, 147, 150, 156, 163, 169, 189, 225, 237, 270, 273, 321, 329, 354, 386, 410, 438, 452, 509], "ζ = 1": [-28, 25, 41, 51, 59, 64, 71, 72, 81, 90, 114, 127, 150, 153, 156, 167, 169, 199, 215, 244, 279, 280, 296, 333, 366, 370, 405, 419, 454, 538]}, "(0, ζ, 0)": {"ζ = 0": [-56, 0, 0, 0, 62, 63, 67, 78, 94, 105, 115, 127, 132, 156, 159, 181, 186, 187, 195, 224, 267, 276, 322, 342, 365, 374, 397, 413, 490, 549], "ζ = 1/2*": [-52, 30, 32, 38, 57, 58, 67, 74, 91, 92, 123, 136, 147, 148, 173, 173, 176, 192, 208, 227, 271, 282, 313, 330, 359, 374, 393, 433, 467, 533], "ζ = 1": [-28, 25, 41, 51, 59, 64, 71, 72, 81, 90, 114, 127, 150, 153, 156, 167, 169, 199, 215, 244, 279, 280, 296, 333, 366, 370, 405, 419, 454, 538]}, "(0, 0, ζ)": {"ζ = 0": [-56, 0, 0, 0, 62, 63, 67, 78, 94, 103, 105, 129, 132, 153, 159, 178, 181, 186, 224, 267, 273, 307, 328, 335, 342, 365, 397, 440, 476, 490], "ζ = 1/4*": [-39, 13, 22, 36, 57, 58, 71, 79, 90, 99, 101, 119, 138, 156, 162, 173, 187, 188, 223, 247, 278, 309, 322, 326, 355, 381, 386, 456, 459, 493], "ζ = 1/2": [-13, -13, 40, 40, 53, 53, 72, 72, 86, 86, 100, 100, 146, 146, 177, 177, 190, 190, 228, 228, 290, 290, 320, 320, 369, 369, 421, 421, 484, 484]}}, "density_of_states": {"bin_width_cm-1": 40, "percent_of_modes": [7, 17, 9, 13, 12, 6, 3, 7, 6, 5, 4, 5, 3, 0], "percent_imaginary": 2.2}, "mean_frequency_cm-1": null, "zero_point_energy_meV_per_atom": null, "vibrational_entropy_J_per_K_mol_atoms": null, "isochoric_heat_capacity_J_per_K_mol_atoms": null}, "structure": {"cell": {"a": 9.629, "b": 7.86, "c": 6.748, "beta": 127.72}, "sites": [["Bi", "8f", 0.1547, 0.1537, 0.1722], ["O", "8f", 0.1282, 0.091, 0.5052], ["S", "4e", 0, 0.6383, 0.25]], "relaxed_in": "r²SCAN", "starting_structure": "a calculated one from the Alexandria database"}, "ground_state": {"method": "r²SCAN", "program": "our DFT code", "energy_above_hull_meV_per_atom": 124, "magnetic_order": "none"}, "notes_on_the_results": {"notes": ["For the interpolation, each force constant, apart from the dipoles' part, which is summed by Ewald's method, is shared among its pair's periodic images, with weights that fall as the seventh power of their distance, and the shares are then adjusted to meet Born and Huang's conditions of rotational invariance and zero stress. That leaves the modes at the superlattice's own wavevectors as they were calculated.", "There are imaginary modes at 4 of the 6 wavevectors that were calculated. The lowest calculated mode is 64i cm⁻¹ at q = (1/2, 1/2, 0). It has 40% of its kinetic energy on S, 33% on O and 27% on Bi. So the crystal would distort at 0 K, unless zero-point motion prevents it. Heat can make such a structure stable, which harmonic phonons can't show.", "The sums over the modes don't count as values, since they need every mode to be real. With every imaginary mode, which is 2.2% of all, taken as a real one of the same size, the sums over the zone give a mean frequency of 201 cm⁻¹, a zero-point energy of 37.4 meV per atom, and at 298 K an entropy of 34.9 and a heat capacity of 22.4 J/(K·mol of atoms).", "The dispersion's lines are in the reciprocal axes of the conventional cell, and run from Γ up to the wave that doubles the primitive cell. A point with * is interpolated, which is least sure for the lowest branches, and can make a real mode imaginary, or an imaginary one real. At ζ = 0 the longitudinal modes have their shift for that direction.", "The remaining notes are on the crystal's structure and ground state.", "The crystal lies 124 meV per atom above another structure of this formula, one from the Materials Project in space group Pnnm."]}, "run_times": {"this_property": ["Our DFT code, r²SCAN single point, 17 runs (10 atoms, 128 k-points): 23 to 46 s each on 4 vCPUs (Intel Xeon), summing to 11 min.", "Our DFT code, r²SCAN single point, 56 runs (20 atoms, 64 k-points): 13 to 33 s each on 16 vCPUs, summing to 20 min.", "Our DFT code, r²SCAN DFPT permittivity and Born charges with their ground state (10 atoms, 80 k-points, further k-points of its own for the field's response): 63 s on 16 vCPUs (Intel Xeon).", "phonopy, phonon spectrum and thermal properties from given force constants (10 atoms): 3 s on 4 vCPUs (AMD EPYC).", "phonopy, phonon spectrum and thermal properties from given force constants (10 atoms): 22 s on 1 vCPU (Intel Xeon).", "phonopy, phonon density of states from given force constants (10 atoms): 7 s on 1 vCPU (Intel Xeon).", "phonopy, phonon dispersion from given force constants (10 atoms): 1 s on 1 vCPU (Intel Xeon).", "Together these used 6.4 vCPU-hours."]}}